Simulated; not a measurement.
{"material": "amorphous Si₉₅Sr₅ oxynitride with 93% N", "family": "silicate glasses and oxynitrides", "design": {"base": "Si", "second": "Sr", "second_percent": 5, "third": null, "third_percent": 0, "fourth": null, "fourth_percent": 0, "nitrogen": 93}, "nominal_atomic_percent": {"N": 53.1, "O": 4.0, "Si": 40.75, "Sr": 2.14}, "method": "One cell of this glass, which learned potentials quenched from the melt and DFT then relaxed. One cell's values scatter about the glass's. Springs kept the hot anions from pairing. So fast a quench leaves more disorder than a real glass has, and the composition may really crystallise or unmix. VASP then calculated the cells in r²SCAN+rVV10 at one k-point, without spin. A learned potential proposes how the ions follow a strain or a field, and directions in which it slides are pinned. That can leave one cell's modulus a fifth too high. The moduli are Voigt's averages, an upper bound. Neighbours are counted within 1.32 times the cation's usual distance to its three nearest anions, and their means are over the cations. The mean bond length averages each kind of bond's median. The formation energy is from the elements' crystals and molecules, with no correction. The electrons' responses are plain r²SCAN's. The spectrum is of independent electrons on a finer mesh, with the empty bands raised by HSE06's shift. Tauc's line is fitted where α is 30,000 to 200,000 per cm, and no gap is given where it ends well below the cells' lowest transitions. The index is at 633 nm, from ε∞ in a finite field, with that spectrum's dispersion.", "check_against_measurements": {"summary": "Against measurements on dense films and bulk glasses of oxides and oxynitrides, this method's mean error, and its root-mean-square error in a change, were: density 1% low and 5% (45 cases); Young's modulus 18% low and 21% (29 cases); index 1% high and 3% (34 cases); dielectric constant κ 3% low and 37% (76 cases); Tauc gap 13% low and 23% (31 cases, and 1 with no value). Over amorphous materials of all sorts, they were 1% high and 2% for 50 bond lengths, and 1% high and 13% for 53 coordination numbers. No formation energy or thermal conductivity was compared.", "properties": {"density": {"bar": "met", "least_change_taken_as_resolved": "12%"}, "Young's modulus": {"bar": "missed, with an error in a change of 21% (23% among films), against a bar of 11% and 64% for predicting no change", "least_change_taken_as_resolved": "26%"}, "refractive index": {"bar": "missed, with an error in a change of 4.1% among films, against a bar of 3.5% and 19% for predicting no change", "least_change_taken_as_resolved": "7%"}, "dielectric constant κ": {"bar": "missed, with an error in a change of 37% (45% among films), against a bar of 15% and 90% for predicting no change", "least_change_taken_as_resolved": "45%"}, "Tauc gap": {"bar": "missed, with an error in a change of 23%, against a bar of 9% and 39% for predicting no change", "least_change_taken_as_resolved": "26%"}, "mean bond length": {"bar": "missed, with an error in a change of 2.7% among films, against a bar of 2% and 22% for predicting no change", "least_change_taken_as_resolved": "4%"}, "mean coordination number": {"bar": "missed, with an error in a change of 13% (15% among films), against a bar of 10% and 69% for predicting no change", "least_change_taken_as_resolved": "17%"}}}, "atoms_in_the_cell": {"N": 52, "O": 4, "Si": 40, "Sr": 2}, "density_g_per_cm3": 3.108, "youngs_modulus_gpa": 239.946, "mean_coordination": 4.167, "mean_bond_length_angstrom": 1.841, "formation_energy_ev_per_atom": -1.208, "bulk_modulus_gpa": 152.639, "shear_modulus_gpa": 96.908, "failures": [], "structure_from_the_learned_potential": {"cubic_cell_side_angstrom": 10.378, "positions_angstrom": {"N": [[3.792, 8.018, 1.145], [3.26, 1.553, 4.574], [2.155, 8.598, 6.437], [9.677, 7.517, 6.645], [4.12, 0.337, 7.152], [8.174, 2.161, 6.836], [0.031, 0.959, 0.088], [8.319, 7.099, 8.629], [5.27, 9.812, 4.63], [3.275, 6.343, 3.318], [3.637, 0.418, 1.992], [7.171, 6.086, 6.217], [7.603, 8.401, 4.938], [0.598, 6.952, 2.386], [3.432, 8.16, 8.504], [6.829, 4.352, 2.312], [6.17, 3.585, 10.16], [2.24, 5.346, 0.829], [0.189, 2.201, 7.774], [5.871, 6.144, 8.775], [1.614, 3.361, 9.568], [4.379, 6.621, 6.16], [5.638, 2.033, 5.647], [0.915, 6.131, 4.743], [10.076, 1.605, 3.137], [6.662, 10.029, 7.158], [0.138, 8.37, 9.452], [9.855, 4.269, 2.791], [8.291, 2.4, 1.179], [4.892, 4.401, 4.756], [1.321, 0.649, 5.906], [3.843, 2.719, 0.449], [1.96, 5.555, 7.286], [2.056, 2.903, 2.364], [9.645, 4.787, 6.913], [8.727, 10.083, 2.157], [8.819, 6.55, 4.121], [7.88, 0.503, 4.786], [10.203, 9.324, 4.585], [1.597, 0.221, 8.637], [7.597, 3.135, 4.165], [5.028, 2.646, 2.652], [4.869, 5.368, 1.301], [4.467, 10.341, 9.737], [5.612, 4.186, 7.351], [1.051, 3.429, 5.072], [3.098, 3.051, 6.877], [7.37, 6.774, 0.936], [6.962, 1.187, 9.086], [2.306, 8.837, 3.648], [5.954, 6.619, 3.576], [9.324, 10.074, 7.674]], "O": [[8.621, 3.484, 9.094], [1.627, 9.496, 0.992], [3.77, 4.653, 9.071], [6.01, 8.461, 9.831]], "Si": [[1.774, 7.104, 3.565], [4.548, 0.686, 5.424], [0.829, 5.014, 6.004], [2.94, 7.116, 7.087], [5.507, 0.33, 8.274], [8.643, 6.224, 7.118], [0.358, 0.573, 7.3], [9.228, 0.151, 3.728], [9.479, 8.359, 8.159], [2.105, 2.217, 5.682], [6.74, 9.72, 5.423], [4.359, 8.531, 9.921], [1.487, 9.474, 5.048], [2.546, 4.137, 8.18], [2.866, 9.64, 7.686], [9.219, 3.257, 7.571], [9.403, 1.1, 1.519], [4.718, 3.397, 6.188], [2.816, 9.242, 2.054], [9.279, 8.003, 5.059], [7.527, 2.603, 9.989], [5.991, 3.573, 3.72], [2.375, 3.701, 0.776], [10.15, 5.885, 3.381], [7.25, 6.779, 4.652], [4.505, 6.066, 4.444], [3.443, 1.947, 2.924], [7.915, 0.672, 7.717], [6.958, 7.076, 9.712], [5.384, 4.527, 8.998], [0.615, 3.058, 3.38], [3.437, 6.237, 1.57], [3.989, 1.076, 0.492], [0.755, 9.758, 10.057], [6.361, 5.946, 1.954], [7.379, 1.999, 5.362], [5.256, 3.657, 1.24], [5.731, 5.902, 7.061], [8.305, 3.464, 2.591], [0.877, 1.89, 9.297]], "Sr": [[6.462, 9.159, 2.326], [10.26, 6.169, 0.205]]}}, "structure_relaxed_by_dft": {"cubic_cell_side_angstrom": 10.376, "positions_angstrom": {"N": [[3.788, 8.024, 1.147], [3.256, 1.562, 4.573], [2.151, 8.601, 6.444], [9.665, 7.512, 6.641], [4.127, 0.339, 7.156], [8.183, 2.144, 6.832], [0.04, 0.96, 0.092], [8.321, 7.104, 8.635], [5.253, 9.799, 4.633], [3.269, 6.354, 3.316], [3.619, 0.428, 1.987], [7.161, 6.099, 6.221], [7.6, 8.397, 4.914], [0.587, 6.96, 2.378], [3.437, 8.163, 8.503], [6.816, 4.339, 2.309], [6.171, 3.573, 10.152], [2.244, 5.354, 0.829], [0.211, 2.206, 7.767], [5.881, 6.134, 8.779], [1.617, 3.364, 9.578], [4.368, 6.626, 6.16], [5.641, 2.05, 5.604], [0.91, 6.141, 4.743], [10.071, 1.602, 3.138], [6.666, 10.025, 7.15], [0.153, 8.365, 9.448], [9.854, 4.271, 2.782], [8.291, 2.399, 1.186], [4.884, 4.412, 4.754], [1.327, 0.648, 5.901], [3.836, 2.722, 0.466], [1.952, 5.55, 7.288], [2.048, 2.915, 2.37], [9.633, 4.777, 6.904], [8.739, 10.069, 2.146], [8.812, 6.538, 4.12], [7.863, 0.503, 4.767], [10.194, 9.325, 4.593], [1.601, 0.216, 8.641], [7.606, 3.16, 4.177], [5.017, 2.651, 2.654], [4.867, 5.375, 1.295], [4.476, 10.336, 9.735], [5.605, 4.185, 7.344], [1.045, 3.433, 5.073], [3.097, 3.05, 6.879], [7.373, 6.774, 0.949], [6.981, 1.164, 9.094], [2.294, 8.843, 3.646], [5.946, 6.615, 3.572], [9.341, 10.067, 7.678]], "O": [[8.632, 3.458, 9.094], [1.626, 9.495, 0.994], [3.775, 4.653, 9.07], [6.017, 8.452, 9.829]], "Si": [[1.765, 7.107, 3.558], [4.543, 0.688, 5.42], [0.822, 5.015, 5.999], [2.933, 7.116, 7.095], [5.516, 0.319, 8.275], [8.632, 6.222, 7.122], [0.37, 0.574, 7.296], [9.219, 0.142, 3.726], [9.492, 8.35, 8.156], [2.103, 2.22, 5.689], [6.732, 9.709, 5.414], [4.364, 8.531, 9.922], [1.485, 9.47, 5.05], [2.545, 4.134, 8.189], [2.867, 9.645, 7.689], [9.227, 3.244, 7.567], [9.405, 1.098, 1.518], [4.712, 3.401, 6.178], [2.816, 9.249, 2.056], [9.277, 7.997, 5.053], [7.527, 2.591, 9.993], [5.98, 3.55, 3.738], [2.375, 3.708, 0.783], [10.141, 5.891, 3.372], [7.242, 6.772, 4.646], [4.497, 6.07, 4.445], [3.434, 1.952, 2.919], [7.926, 0.652, 7.714], [6.964, 7.068, 9.716], [5.387, 4.518, 8.992], [0.609, 3.06, 3.379], [3.439, 6.243, 1.566], [3.975, 1.081, 0.479], [0.756, 9.758, 10.058], [6.355, 5.941, 1.96], [7.39, 2.003, 5.356], [5.262, 3.663, 1.243], [5.721, 5.905, 7.062], [8.3, 3.466, 2.598], [0.881, 1.895, 9.299]], "Sr": [[6.464, 9.149, 2.311], [10.274, 6.166, 0.2]]}}, "run_times": ["melt and quench on the learned potential PET-MAD-S 1.6 (with VASP's single points, to correct its pressure), 6 runs (98 atoms): 2,692 to 8,216 s each on 4 vCPUs (AMD EPYC, Intel Xeon).", "r²SCAN+rVV10 relaxation in VASP, 6 runs (98 atoms): 222 to 566 s each on 16 vCPUs (AMD EPYC, Intel Xeon).", "r²SCAN response to a field in VASP, 4 runs (98 atoms): 656 to 1,564 s each on 16 vCPUs (AMD EPYC).", "r²SCAN+rVV10 force constants in VASP, 4 runs (98 atoms): 311 to 652 s each on 16 vCPUs (AMD EPYC).", "r²SCAN+rVV10 elastic constants in VASP, 6 runs (98 atoms): 476 to 737 s each on 16 vCPUs (AMD EPYC, Intel Xeon).", "HSE06 levels in VASP, 4 runs (98 atoms): 78 to 197 s each on 16 vCPUs (AMD EPYC, Intel Xeon).", "r²SCAN optical spectrum in VASP, 4 runs (98 atoms): 295 to 395 s each on 16 vCPUs (AMD EPYC, Intel Xeon)."]}